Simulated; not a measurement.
{"formula": "K2LiAlP2", "space_group": "Ibam", "property": "self-trapping of a carrier as a small polaron", "of": {"carrier": "electron"}, "method": {"name": "r²SCAN supercell at one k-point, searched from several distortions in PBEsol, with the carrier's self-interaction avoided by taking its energy from an orbital of the distorted, neutral cell and its forces from a run with a twentieth of it", "program": "VASP 6.6.1, with our DFT code for the permittivities", "known_error": "In 34 cases in oxides and halides, of which only three were free holes, it agreed with measurement on whether a carrier traps itself."}, "notes": ["A starting distortion around a single atom was calculated for K and Al, and for no other element.", "The remaining notes are on the crystal's structure and ground state.", "The gap in r²SCAN is typically 20 to 30% too narrow, by our tests."], "structure": {"cell": {"a": 6.145, "b": 14.741, "c": 6.092}, "sites": [["K", "8j", 0.2265, 0.1741, 0], ["Li", "4a", 0, 0, 0.25], ["Al", "4b", 0.5, 0, 0.25], ["P", "8j", 0.2207, 0.4114, 0]], "relaxed_in": "r²SCAN", "starting_structure": "a calculated one from the Materials Project"}, "values": {"trapping_energy_eV": 0.0}, "ground_state": {"method": "r²SCAN", "program": "our DFT code", "energy_above_hull_meV_per_atom": 0, "magnetic_order": "none"}, "notes_on_the_results": {"notes": ["The supercell has 60 atoms, and its images lie 12.1 Å apart. In that cell, at one mean-value k-point, away from Γ, VASP relaxed three starting distortions with PBEsol, in which none bound the electron, and then the likeliest of them with r²SCAN. In r²SCAN, at that k-point, the undistorted cell's lowest empty orbital is 72% on K, 18% on Al and 8% on P, counting only what lies within spheres about the atoms, which would miss much of it if it is s-like.", "No self-trapped electron was found. From the likeliest starting structure it spread too far to count as localised in both functionals, even when the forces that it exerts on the atoms were artificially increased. So the trapping energy is given as 0. A large polaron, wider than the cell, isn't ruled out."]}, "run_times": {"this_property": ["Our DFT code, r²SCAN single point (12 atoms, 32 k-points): 4 s on 4 vCPUs (AMD EPYC).", "Our DFT code, r²SCAN DFPT Γ-point phonons, permittivity and Born charges with their ground state (12 atoms, 64 k-points, further k-points of its own for the field's response): 33 s on 4 vCPUs (AMD EPYC).", "pydefect, finite-size charge corrections: 4 s on 4 vCPUs (AMD EPYC)."]}}